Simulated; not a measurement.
{"formula": "CsSbH2Cl8", "space_group": "P-1", "property": "point defect", "of": {"defect": "Cs vacancy"}, "method": {"name": "HSE06 supercell at one k-point, with the atoms held where r²SCAN+rVV10 left them after a search in PBEsol, and corrected for its size", "program": "VASP 6.6.1, with our DFT code for the band gap and the permittivities, and pydefect 0.10.1 for the correction", "known_error": "This sort of defect wasn't checked systematically, but donors' levels deeper than 0.1 eV were 0.3 eV from measured ones on average, and anion vacancies' 0.5 eV; it binds localised holes less deeply than our study in r²SCAN, by up to 2 eV in the widest gaps."}, "notes": ["Charges from +1 to −1 were calculated, in a supercell of 48 atoms whose images lie 10.8 Å apart. There, at one mean-value k-point, away from Γ, VASP relaxed five defect structures with PBEsol, and then, with r²SCAN+rVV10, the best at each charge that the defect held. A relaxation stops, often at its first step in the second functional, once it is predicted to gain under 4 meV more in the first or 8 meV in the second, and that gain is counted. One that runs out of steps may have up to 50 meV left. The size correction (after Kumagai and Oba) uses a static permittivity of 4.1 to 5.5 by axis.", "Only the nearest neighbours are listed, so longer bonds may be left out.", "The remaining notes are on the crystal's structure and ground state.", "The gap of a halide in r²SCAN+rVV10 is typically 25 to 35% too narrow, by our tests."], "caution": "Some of these results are doubtful; see the notes after them.", "structure": {"cell": {"a": 6.291, "b": 6.366, "c": 8.009, "alpha": 75.46, "beta": 82.4, "gamma": 81.78}, "sites": [["Cs", "1a", 0, 0, 0], ["Sb", "1g", 0, 0.5, 0.5], ["H", "2i", 0.3918, 0.1917, 0.2722], ["Cl", "2i", 0.1089, 0.5453, 0.7629], ["Cl", "2i", 0.2154, 0.1492, 0.5417], ["Cl", "2i", 0.3016, 0.6706, 0.3413], ["Cl", "2i", 0.4527, 0.2182, 0.1073]], "relaxed_in": "r²SCAN+rVV10", "starting_structure": "a calculated one from the Alexandria database"}, "values": {"host_band_gap_eV": 3.4, "stable_charges": [0, -1], "further_charges_may_be_stable": true, "transition_levels": [{"charges": "0/-1", "above_valence_band_eV": 0.84, "below_conduction_band_eV": 2.55}]}, "ground_state": {"method": "r²SCAN+rVV10", "program": "our DFT code", "energy_above_hull_meV_per_atom": 10, "magnetic_order": "none"}, "notes_on_the_results": {"notes": ["VASP then ran HSE06 on two of the defect's structures and on the perfect cell, with the atoms held. Those are the states that were stable in r²SCAN or might become so, and the hybrid hasn't tested any other charge. The valence-band top is the perfect cell's highest level, moved by r²SCAN's step from its k-point to the true top, and the gap of 3.4 eV is HSE06's by our DFT code. These values leave out spin–orbit coupling, which hardly changes the ground state's gap.", "As the Fermi level rises through the gap, the defect's charge goes from 0 to −1. (0/−1) lies 0.84 eV above the valence-band top and 2.55 eV below the conduction-band bottom. No positive state was found to be stable in the gap (but no starting structure put a second hole into the first one's distortion).", "Counting from the valence-band top, the study from r²SCAN+rVV10's energies, in the same gap, has (0/−1) at 1.61 eV. That study's energy at a charge of 0 isn't plain r²SCAN's, whose self-interaction tends to spread a carrier. The trapped hole's energy is taken from its orbital, as calculated in the same structure without that carrier.", "At a charge of −1, its 12 nearest Cl (at first 3.58 to 3.78 Å away) move by under 0.05 Å on average, and its 4 nearest H (at first 3.99 to 4.32 Å away) move by under 0.05 Å on average. At a charge of 0, with one unpaired electron and 90% of the atoms' spin on two Cl, one Cl atom nearby moves 1.9 Å towards the site, and then has 1 H at 1.34 Å.", "With self-interaction taken out, the study in r²SCAN traps a hole 1.61 eV from the valence-band top, at a charge of 0. Methods can differ by half an eV or more on such a carrier, even on one structure.", "HSE06 often makes so wide a gap too narrow, by a few tenths of an eV or, in the widest, by over 2 eV, so levels may lie further from one edge or both than is given, and one just inside the true gap may be missed."]}, "run_times": {"this_property": ["Our DFT code, r²SCAN single point (12 atoms, 45 k-points): 7 s on 4 vCPUs (AMD EPYC).", "Our DFT code, r²SCAN single point (12 atoms, 144 k-points): 7 s on 16 vCPUs (AMD EPYC).", "Our DFT code, r²SCAN single point with band energies, 2 runs (12 atoms, 45 k-points): 6 s (bands at 145 k-points) and 8 s (bands at 67 k-points) on 16 vCPUs.", "Our DFT code, r²SCAN single point with band energies, 2 runs (12 atoms): 24 s (45 k-points, bands at 30 k-points) and 31 s (75 k-points, bands at 4 k-points) on 4 vCPUs (Intel Xeon).", "Our DFT code, HSE06 single point with band energies (12 atoms, 45 k-points, bands at 6 k-points): 2.8 min on 16 vCPUs (Intel Xeon).", "Our DFT code, r²SCAN DFPT Γ-point phonons, permittivity and Born charges with their ground state (12 atoms, 60 k-points, further k-points of its own for the field's response): 40 s on 16 vCPUs (AMD EPYC).", "pydefect, finite-size charge corrections, 14 runs: 2 to 4 s each on 4 vCPUs (AMD EPYC), summing to 37 s.", "Its runs, timed or not, include those on the perfect crystal, and the semilocal search for the defect's structures."]}}